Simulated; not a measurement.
{"material": "amorphous Co₆₆B₂₃P₁₁", "nominal_atomic_percent": {"B": 23.0, "Co": 66.0, "P": 11.0}, "how_its_cells_were_made": "The learned potential PET-OMat-S 1.0 cooled 4 melts of about 100 atoms (starting temperature 2400 to 2600 K) at 66 to 72 K/ps, with its pressure corrected to DFT's, to 45% of their starting temperature, and then to 300 K in a few ps. VASP, in r²SCAN at one k-point, with collinear spin from a ferromagnetic start, then relaxed each glass's atoms and volume at 0 K. So fast a quench leaves more disorder than a real glass has, and the composition may really crystallise or unmix.", "cell": "Number 3 of 4. One cell's values scatter about the glass's.", "atoms_in_the_cell": {"B": 23, "Co": 66, "P": 11}, "structure": {"method": "A learned potential's quench, relaxed in r²SCAN by VASP.", "cubic_cell_side_angstrom": 9.87, "positions_angstrom": {"B": [[0.54, 6.58, 2.39], [0.09, 8.38, 0.08], [8.51, 3.67, 5.44], [8.33, 8.01, 3.89], [0.57, 5.51, 3.78], [7.91, 2.87, 2.71], [5.58, 3.86, 7.8], [8.6, 0.4, 5.76], [1.11, 1.39, 7.26], [6.97, 1.12, 6.17], [3.36, 5.15, 4.99], [2.75, 7.95, 4.19], [0.32, 4.14, 5.75], [4.87, 9.28, 2.13], [5.35, 5.11, 4.7], [5.87, 0.49, 3.16], [3.95, 0.14, 6.32], [7.32, 3.26, 8.25], [9.38, 1.77, 3.13], [5.66, 3.28, 4.52], [2.36, 0.02, 7.29], [7.24, 2.33, 1.14], [4.36, 1.51, 9.48]], "Co": [[2.95, 1.83, 6.48], [5.46, 7.98, 0.49], [3.77, 3.13, 8.28], [8.43, 6.19, 2.87], [5.43, 1.35, 7.55], [3.28, 5.48, 1.28], [8.57, 8.08, 5.87], [6.77, 6.84, 4.68], [9.3, 2.68, 1.3], [3.89, 1.14, 2.68], [1.41, 2.07, 2.91], [4.47, 9.1, 4.14], [5.73, 5.56, 6.69], [4.08, 4.08, 3.37], [9.75, 0.1, 8.65], [9.48, 3.75, 3.62], [2.71, 8.15, 6.24], [7.67, 9.66, 7.49], [4.35, 3.64, 5.92], [7.16, 5.3, 8.94], [7.85, 0.69, 2.33], [5.23, 1.35, 5.03], [8.94, 5.71, 5.12], [6.69, 8.32, 2.55], [1.86, 3.93, 4.41], [5.96, 2.52, 2.72], [2.33, 1.29, 8.92], [9.37, 8.34, 2.16], [0.88, 5.82, 8.4], [8.85, 1.98, 7.09], [9.27, 6.44, 0.55], [8.95, 7.6, 8.3], [7.08, 9.51, 4.6], [4.06, 9.05, 8.22], [1.66, 8.31, 8.55], [7.17, 4.39, 3.98], [3.51, 9.48, 0.67], [0.19, 0.42, 1.16], [5.8, 0.75, 0.98], [7.82, 1.58, 9.32], [2.27, 0.17, 4.78], [3.38, 3.0, 0.81], [0.65, 7.65, 4.33], [7.9, 1.96, 4.55], [3.18, 5.27, 7.17], [4.35, 6.83, 4.95], [9.6, 0.03, 4.04], [2.41, 6.11, 3.4], [5.66, 6.02, 2.68], [1.48, 5.77, 5.75], [4.67, 5.49, 9.04], [0.99, 4.66, 1.73], [3.86, 7.62, 2.37], [0.55, 2.04, 5.3], [8.75, 4.45, 7.25], [1.2, 3.45, 7.56], [1.87, 9.13, 2.68], [7.28, 4.41, 1.47], [6.75, 3.2, 6.28], [6.37, 7.54, 8.2], [9.29, 4.28, 9.5], [5.84, 3.03, 9.66], [1.61, 7.48, 1.03], [5.57, 8.85, 6.24], [0.55, 9.57, 6.38], [7.91, 8.81, 0.26]], "P": [[3.44, 7.3, 9.82], [0.63, 7.4, 6.76], [2.46, 4.53, 9.31], [7.71, 6.35, 6.87], [7.14, 6.66, 0.97], [0.18, 2.17, 9.14], [2.24, 1.2, 1.2], [4.38, 7.11, 7.22], [3.17, 2.25, 4.36], [6.08, 9.67, 8.96], [5.08, 4.28, 1.41]]}}, "density": {"method": "The volume that VASP's r²SCAN gave after the learned potential's quench.", "known_error": "Against 31 measured amorphous metals it was 3% high on average, and its root-mean-square error in a change was 9%.", "g_per_cm3": 7.74}}